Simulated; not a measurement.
{"step": "COOH* → CO2* + H*", "face": "Ni₂Al₃(10-11)", "about": "Part of a network of reactions for the thermal atomic layer deposition of Ni2Al3 on itself. The slab was cut from the crystal at rev-vdW-DF2's lattice (a = 4.023, c = 4.895 Å), and is 8.5 Å thick, with its lowest 56% of atoms held and Al outermost. In rev-vdW-DF2 it had the lowest surface energy of 27 endings of 9 low-index faces that aren't polar, each in its smallest cell, at chemical potentials midway between those of the film's equilibria with its two neighbouring solids. In rev-vdW-DF2's tests of this slab with Cl, CO and an adatom, a finer k-mesh than the energies' moved an energy of adsorption by up to 0.01 eV (0.9%), a wider cell (where the site was the same) by 0.01 eV (0.9%), and more held layers by 0.04 eV (2.9%), where the percentages are of those energies' mean size.", "method": "Plane-wave PAW DFT in our DFT code. rev-vdW-DF2 made the structures and vibrations, from starts that learned potentials proposed, and r²SCAN+rVV10, optB88-vdW and RPBE are single points on those structures. optB88-vdW is close kin to rev-vdW-DF2, so their agreement shows little, and RPBE has no dispersion, so it binds large fragments too weakly. A star marks what is adsorbed. Each fragment is alone in its cell on a clean face, where a film that grows is crowded and rough. Energies are electronic, with no zero-point energy unless they say so. The slab is Al60Ni30, with its lowest 50 atoms held, in a cell of 1.21 nm² by 25 Å, with a dipole correction. Its k-mesh is 2×2 shifted for structures and 3×3 for energies, which are extrapolated from a Gaussian smearing of 0.2 eV. Each energy had a search for lower electronic states. rev-vdW-DF2's also tested for a magnet, and the other methods have spin only where it found one. Wavenumbers are with the slab held still, so by the reduced mass the stretch of a bond to one of its atoms is too low, by up to about half where that atom is much the lighter. Reactants and products are each at their lowest found, and apart, from runs that aren't among those timed here. Atoms count as bonded within 1.22 times the sum of their covalent radii plus 0.1 Å, and hollows of different stacking aren't told apart.", "search": "The learned potential PET-MAD began 18 scans and 40 guesses with the bonds half made, and refined the lowest, which it also tried at 24 other places. Another learned potential climbed from 32 copies of the lowest tops. DFT tried 3 of the lowest paths, and a lower one may exist. Moves between sites and conformers are taken to be faster than the step. One calculator jumped between all these structures, which is the likely cause of any warning on its trajectory's energy.", "known_errors": ["Against 15 barriers of small molecules on Ru, Rh, Ir and NiAl, derived from measurements (three are those of functionals that match molecular beams, one of them RPBE), the mean absolute error was 0.41 eV (46% of the mean size) in rev-vdW-DF2, 0.50 (55%) in r²SCAN+rVV10, 0.35 (39%) in optB88-vdW and 0.16 (18%) in RPBE. On average rev-vdW-DF2 put the 7 from the gas 0.56 eV (77%) too low, the 5 splittings on the surface 0.29 eV (31%) too low and the 3 recombinations 0.28 eV (22%) too high. In rev-vdW-DF2, 29 differences between them of over 0.2 eV (0.87 on average) were 58% off, and 86% had the right sign. So rev-vdW-DF2 missed our pass mark (0.2 eV and 25%, with differences under 50% off and 85% right in sign). RPBE met it. Trends between faces are barely tested. No measured case had a halogen, a precursor or a large ligand, or was on Mo or a silicide.", "A random 162 steps were searched again on PET-MAD alone, about three times as hard and from another seed. In rev-vdW-DF2 its top was over 0.1 eV lower (about 14% of a typical barrier) in 24, and that much higher in 11. Only 10 of the lower ones were converged saddles that lead to the products, and those were at most 0.5 eV lower.", "As a test of the program alone, VASP made r²SCAN+rVV10 single points on the same structures for 1099 steps of smaller fragments without spin. Its barriers differed from our DFT code's by a mean 0.004 eV (0.6% of their mean size), and by at most 0.03."], "outcome": "The top is a saddle that was converged on DFT's forces, with a negative curvature along its mode. DFT relaxations from its two sides gave the structures before and after it. Those could stop at 0.05 eV/Å, so either may be a shelf and no true minimum.", "top_above_the_reactants_eV": {"rev-vdW-DF2": 0.95, "r²SCAN+rVV10": 1.03, "optB88-vdW": 0.96, "RPBE": 1.14, "range": "0.19 eV, 19% of their mean size (0.08 eV without RPBE)"}, "reaction_energy_eV": {"rev-vdW-DF2": -0.83, "r²SCAN+rVV10": -0.86, "optB88-vdW": -0.94, "RPBE": -0.69, "range": "0.25 eV, 30% of their mean size (0.11 eV without RPBE)", "signs": "agree"}, "rates": {"about": "By transition-state theory, at kT/h over the highest in free energy of the top and the two sides, with no tunnelling, diffusion or count of equivalent paths. Where two fragments meet, a constant is per site, and is to be multiplied by both coverages. The adsorbate's atoms vibrate harmonically on a rigid slab, with imaginary modes and those under 50 cm⁻¹ raised to that, which understates the entropy of what is loosely bound.", "°C": [200, 300, 400], "forward": {"rev-vdW-DF2_zero_point_change_to_the_top_eV": -0.2, "rev-vdW-DF2_prefactor_over_the_top_at_300_°C_per_s": "2.2e+12", "log10_rate_constant_per_s": {"rev-vdW-DF2": [4.4, 5.8, 6.8], "r²SCAN+rVV10": [3.5, 5.1, 6.2], "optB88-vdW": [4.2, 5.7, 6.7], "RPBE": [2.3, 4.1, 5.4], "range": [2.1, 1.7, 1.4], "range_without_RPBE": [0.9, 0.7, 0.6]}}, "backward": {"rev-vdW-DF2_zero_point_change_to_the_top_eV": -0.05, "rev-vdW-DF2_prefactor_over_the_top_at_300_°C_per_s": "7.7e+12", "log10_rate_constant_per_s": {"rev-vdW-DF2": [-5.5, -2.3, 0.0], "r²SCAN+rVV10": [-6.7, -3.3, -0.9], "optB88-vdW": [-6.8, -3.4, -0.9], "RPBE": [-6.1, -2.7, -0.4], "range": [1.3, 1.1, 0.9], "range_without_RPBE": [1.3, 1.1, 0.9]}}}, "in_rev-vdW-DF2": {"apart": {"COOH*": "O to 1 Al; C to 1 Al", "H*": "H to 1 Al", "CO2*": "O to 1 Al (×2); C to 3 Al"}, "along_the_path": {"before": {"eV_against_the_top_on_the_structures_mesh": -0.95, "parting_O3–H4_Å": 0.99, "bonded": "O to 1 Al; C to 1 Al"}, "top": {"eV_against_the_top_on_the_structures_mesh": 0.0, "parting_O3–H4_Å": 1.24, "bonded": "O to 1 Al (×2); C to 2 Al"}, "after": {"eV_against_the_top_on_the_structures_mesh": -1.2, "parting_O3–H4_Å": 2.58, "bonded": "O to 1 Al (×2); C to 3 Al; H to 2 Al"}}, "at_the_top": {"bonds_to_the_slab_Å": {"O1–Al(s)": [1.9], "C2–Al(s)": [2.02, 2.51], "O3–Al(s)": [2.11]}, "own_bonds_Å": {"O1–C2": 1.3, "C2–O3": 1.36, "O3–H4": 1.24}, "bader_charge_e": -1.79, "bader_charges_e": {"O1": -1.31, "C2": 0.66, "O3": -1.16, "H4": 0.02}, "work_function_eV": {"clean": 3.87, "with_it": 4.21}, "largest_move_of_a_slab_atom_Å": 0.26, "wavenumbers_cm-1": "1353i 140 224 245 294 353 511 666 931 1012 1195 1226", "structure_Å": "O1 0.00 0.00 1.90; C2 0.68 -1.08 1.63; O3 1.99 -1.00 1.97; H4 2.37 0.13 1.64; Al(s) -0.40 0.66 0.17; Al(s) 0.13 -2.27 0.09; Al(s) 2.93 -1.30 0.11"}}, "run_times": ["a search for a fragment's poses with the learned potential PET-MAD (94 atoms): 540 s on 16 vCPUs (Intel Xeon).", "a search for a step's saddles with the learned potential PET-MAD (94 atoms): 1,887 s on 16 vCPUs (Intel Xeon).", "rev-vdW-DF2 search for a saddle and its ends in our DFT code, with the learned potential PET-MAD choosing the steps (94 atoms): 743 s on 16 vCPUs (AMD EPYC).", "rev-vdW-DF2 relaxation of a slab in our DFT code (90 atoms): 31 s on 16 vCPUs (AMD EPYC).", "rev-vdW-DF2 single point on a slab in our DFT code, with a search for lower electronic states, 3 runs (90 to 94 atoms): 43 to 650 s each on 16 vCPUs (Intel Xeon).", "r²SCAN+rVV10 single point on a slab in our DFT code, with a search for lower electronic states, 2 runs (90 to 94 atoms): 135 to 233 s each on 16 vCPUs (AMD EPYC, Intel Xeon).", "optB88-vdW single point on a slab in our DFT code, with a search for lower electronic states, 2 runs (90 to 94 atoms): 32 to 99 s each on 16 vCPUs (AMD EPYC, Intel Xeon).", "RPBE single point on a slab in our DFT code, with a search for lower electronic states, 2 runs (90 to 94 atoms): 42 to 63 s each on 16 vCPUs (AMD EPYC, Intel Xeon).", "searches for saddles and their ends with a learned potential, and not DFT (94 atoms): 17 s on one shared H100.", "rev-vdW-DF2 force constants of an adsorbate by finite differences in our DFT code (94 atoms): 397 s on 16 vCPUs (Intel Xeon)."]}